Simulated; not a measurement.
{"formula": "VCoSn", "space_group": "F-43m", "property": "relaxed structure and formation energy", "method": {"name": "r²SCAN", "program": "dft", "known_error": "On alloys and other crystals with few anions or none in our tests, it missed measured formation enthalpies by 0.05 eV per atom and volumes by 1.5% on average. Its competing phases and elements may have used one too. Put on one zero, their energies agreed within 0.13 meV per atom in nine of ten, but about one magnetic run in fifty ended in another state."}, "notes": ["A learned potential took the relaxation's first steps, and DFT finished it. No distortion of lower symmetry was looked for, except any that an order of spins or orbitals brings, so the crystal may be unstable against one.", "The values with spin–orbit coupling rest on a further run, with no atom moved. All the others leave it out.", "The hull is built from a list of measured and predicted phases of these elements, in the same method. Most of those were relaxed by a learned potential and then loosely by DFT, which in a few left the potential's cell as it was.", "In our tests the cohesive energies of 22 transition metals missed by 0.4 eV per atom on average, and a compound carries its elements' errors in proportion.", "r²SCAN puts the magnetic metals Cr, Fe and Co too low in energy beside many of their compounds, so one that has been made can seem unstable, most of all where that element is among its competing phases. In our tests, the formation energies of CoSb, Co₂P, Zr₂Co, HfCo₂, FeGe, FeSi and Cr₃Si lay about 0.1 to 0.2 eV per atom above measured ones, but those of Pt's alloys with Cr or Fe (CrPt₃, FePt, FePt₃ and Fe₃Pt) lay about as far below.", "In an intermetallic compound, boride, carbide or silicide of a transition metal, the gap in r²SCAN can be too wide as well as too narrow."], "structure": {"cell": {"a": 5.762}, "sites": [["V", "4a", 0, 0, 0], ["Co", "4c", 0.25, 0.25, 0.25], ["Sn", "4b", 0.5, 0.5, 0.5]], "relaxed_in": "r²SCAN", "before_relaxation": {"source": "a calculated one from the Alexandria database", "space_group": "F-43m", "cell": {"a": 5.805}, "sites": [["V", "4a", 0, 0, 0], ["Co", "4c", 0.25, 0.25, 0.25], ["Sn", "4b", 0.5, 0.5, 0.5]]}}, "values": {"formation_energy_eV_per_atom": -0.093, "energy_above_hull_meV_per_atom": 11, "cohesive_energy_eV_per_atom": 4.31, "band_gap_eV": 0.86, "gap_is_direct": false, "least_direct_gap_eV": 1.38, "density_g_per_cm3": 7.94, "volume_Å3_per_atom": 15.94, "magnetic_order": "none", "formation_energy_with_spin_orbit_eV_per_atom": -0.093, "band_gap_with_spin_orbit_eV": 0.85, "least_direct_gap_with_spin_orbit_eV": 1.33, "dimensions_of_bonding": 3, "is_polar": false, "nearest_neighbours_Å": {"Co–Sn": 2.49, "V–Co": 2.49}, "neighbours": {"V": "4 Co at 2.49 Å and 6 Sn at 2.88 Å", "Co": "4 V at 2.49 Å and 4 Sn at 2.49 Å", "Sn": "4 Co at 2.49 Å and 6 V at 2.88 Å"}, "lowest_mixture_of_other_formulas": [{"formula": "VCo", "space_group": "Pm-3m", "share_of_atoms": 0.667, "formation_energy_eV_per_atom": -0.155, "structure_is_from": "the Materials Project"}, {"formula": "Sn", "share_of_atoms": 0.333}], "energy_above_that_mixture_meV_per_atom": 11}, "notes_on_the_results": {"notes": ["The formation energy is relative to bcc V, ferromagnetic fcc Co (lower in r²SCAN than its usual form) and grey Sn.", "Learned potentials relaxed some other structures of this formula and put them higher, and DFT didn't calculate them. The nearest is in space group Pnma, and is estimated to lie about 145 meV per atom higher.", "The relaxed crystal is itself among the listed phases, one built by analogy with a form of NbCoSn.", "No moments survive from a start with parallel spins.", "The band gap is indirect, from L to X. The least direct gap lies at L."]}, "run_times": {"relaxation_and_ground_state": ["The learned potential PET-OMat, first guess at the structure, which DFT may not use (3 atoms): 8 s on 4 vCPUs (AMD EPYC).", "r²SCAN single point, 4 runs (3 atoms): from 5 s (1,024 k-points) to 7 s (6×6×6 k-mesh, spin-polarised) on 4 vCPUs (AMD EPYC), summing to 22 s.", "r²SCAN relaxation (3 atoms, 7×7×7 k-mesh, 4 steps): 6 s on 4 vCPUs (AMD EPYC).", "r²SCAN single point with band energies, 2 runs (3 atoms, 8×8×8 k-mesh): 5 s (bands at 20 k-points) and 7 s (bands at 98 k-points) on 4 vCPUs (AMD EPYC).", "r²SCAN+SOC single point with band energies (3 atoms, 6×6×6 k-mesh, bands at 9 k-points): 8 s on 4 vCPUs (AMD EPYC).", "Together these used 3.7 vCPU-minutes."]}}